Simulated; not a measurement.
{"formula": "Rb2Cd2InCl7", "space_group": "I4/mmm", "property": "effective masses", "method": {"name": "r²SCAN+rVV10 without spin–orbit coupling or phonons, as the bare bands' conductivity masses, averaged over each edge's carriers at 300 K", "program": "The DFT code and BoltzTraP2 26.3.1", "known_error": "In our tests against HSE06 with spin–orbit coupling, r²SCAN's mean masses were 8% off for the electrons of 12 semiconductors and 13% off for the holes of nine, which were mostly too light."}, "notes": ["A carrier's mass is the harmonic mean over directions.", "The distance to the next band is the least at one k-point, among the states within 0.1 eV of the edge.", "Values are capped at 50 mₑ. A heavier mass is only rough, and the interpolation's noise can make it far too light.", "Coordinates of k are in the reciprocal axes of the conventional cell.", "The remaining notes are on the crystal's structure and ground state.", "The gap of a halide in r²SCAN+rVV10 is typically 25 to 35% too narrow, by our tests."], "structure": {"cell": {"a": 5.165, "c": 26.176}, "sites": [["Rb", "4e", 0, 0, 0.1794], ["Cd", "4e", 0, 0, 0.4], ["In", "2a", 0, 0, 0], ["Cl", "2b", 0, 0, 0.5], ["Cl", "4e", 0, 0, 0.3023], ["Cl", "8g", 0, 0.5, 0.094]], "relaxed_in": "r²SCAN+rVV10", "starting_structure": "a calculated one from the Alexandria database"}, "values": {"electron_mass_mₑ": 0.49, "electron_masses_by_direction_mₑ": {"in the ab plane": 0.36, "along c": 1.9}, "electron_density_of_states_mass_mₑ": 0.57, "effective_density_of_conduction_states_at_300_K_per_cm3": 1.1e+19, "conduction_bottom_at": "Γ", "distance_to_the_next_conduction_band_eV": 1.08, "hole_mass_mₑ": 2.1, "hole_masses_by_direction_mₑ": {"in the ab plane": 1.4, "along c": "over 50"}, "hole_density_of_states_mass_mₑ": 4.2, "effective_density_of_valence_states_at_300_K_per_cm3": 2.2e+20, "valence_top_at": "zone-boundary point k = (0.5, 0, 0.5)", "distance_to_the_next_valence_band_eV": 0.17}, "ground_state": {"method": "r²SCAN+rVV10", "program": "dft", "energy_above_hull_meV_per_atom": 46, "magnetic_order": "none"}, "notes_on_the_results": {"notes": ["Holes, whose edge lies at the zone-boundary point k = (0.5, 0, 0.5): 1.38 mₑ in the ab plane and over 34000 along c, with a harmonic mean of 2.07. Their density-of-states mass, with all bands and valleys, is 4.19 mₑ. At the edge's own wavevector, the next band lies 0.26 eV lower. Among the states within 0.1 eV of the edge, that vertical distance falls to about 0.17 eV."]}, "run_times": {"this_property": ["r²SCAN+rVV10 single point with band energies (12 atoms, 25 k-points, bands at 22 k-points): 9 s on 4 vCPUs (Intel Xeon).", "r²SCAN+rVV10 single point with band energies, 5 runs (12 atoms, 25 k-points): from 6 s (bands at 60 k-points) to 19 s (bands at 134 k-points) on 16 vCPUs (Intel Xeon), summing to 63 s.", "BoltzTraP2, band interpolation and Boltzmann transport (12 atoms, 5 bands, 320 irreducible k-points): 6 s on 4 vCPUs (Intel Xeon).", "Together these used 18 vCPU-minutes."]}}